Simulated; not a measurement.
{"formula": "C17H12ClNO2", "space_group": "P-1", "property": "effective masses", "method": {"name": "r²SCAN+rVV10 without spin–orbit coupling or phonons, as the bare bands' conductivity masses, averaged over each edge's carriers at 300 K", "program": "The DFT code and BoltzTraP2 26.3.1"}, "notes": ["A carrier's mass is the harmonic mean over directions.", "The distance to the next band is the least at one k-point, among the states within 0.1 eV of the edge.", "A density-of-states mass gives the effective density of states at 300 K, and can lie under the conductivity mass where a band isn't parabolic.", "Coordinates of k are in the reciprocal axes of the conventional cell."], "caution": "The crystal's structure or ground state is in some doubt; see the notes after the results.", "structure": {"cell": {"a": 7.068, "b": 7.851, "c": 13.571, "alpha": 88.35, "beta": 74.29, "gamma": 62.05}, "sites": [["C", "2i", 0.0074, 0.3325, 0.2521], ["C", "2i", 0.0464, 0.6674, 0.2274], ["C", "2i", 0.0494, 0.3646, 0.6754], ["C", "2i", 0.0693, 0.5324, 0.6643], ["C", "2i", 0.1041, 0.3643, 0.1539], ["C", "2i", 0.1241, 0.535, 0.1407], ["C", "2i", 0.2758, 0.2114, 0.9747], ["C", "2i", 0.2987, 0.8988, 0.9303], ["C", "2i", 0.3381, 0.7623, 0.8494], ["C", "2i", 0.3345, 0.9427, 0.4141], ["C", "2i", 0.3425, 0.0569, 0.9016], ["C", "2i", 0.3641, 0.8081, 0.3382], ["C", "2i", 0.4067, 0.077, 0.3855], ["C", "2i", 0.425, 0.7759, 0.7487], ["C", "2i", 0.4524, 0.0611, 0.7955], ["C", "2i", 0.4681, 0.8059, 0.2358], ["C", "2i", 0.4891, 0.9209, 0.7185], ["H", "2i", -0.0046, 0.2001, 0.2621], ["H", "2i", 0.0604, 0.7989, 0.2168], ["H", "2i", 0.1104, 0.2595, 0.6093], ["H", "2i", 0.1648, 0.0965, 0.092], ["H", "2i", 0.2151, 0.6961, 0.0444], ["H", "2i", 0.2526, 0.9419, 0.4941], ["H", "2i", 0.297, 0.3352, 0.9517], ["H", "2i", 0.2967, 0.6472, 0.8709], ["H", "2i", 0.3027, 0.7048, 0.3592], ["H", "2i", 0.3812, 0.1861, 0.4422], ["H", "2i", 0.452, 0.6711, 0.6888], ["H", "2i", 0.4824, 0.7021, 0.1795], ["O", "2i", 0.2175, 0.564, 0.0468], ["O", "2i", 0.2253, 0.8805, 0.0256], ["N", "2i", 0.1798, 0.219, 0.074], ["Cl", "2i", 0.1965, 0.573, 0.544]], "relaxed_in": "r²SCAN+rVV10", "starting_structure": "a measured one from the Crystallography Open Database"}, "values": {"electron_mass_mₑ": 7.3, "electron_masses_by_direction_mₑ": {"at 7° from [1−10]": 3.2, "at 20° from [111]": 16, "at 5° from [10−1]": 28}, "electron_density_of_states_mass_mₑ": 5.6, "effective_density_of_conduction_states_at_300_K_per_cm3": 3.3e+20, "conduction_bottom_at": "zone-boundary point k = (0.5, 0.5, 0)", "distance_to_the_next_conduction_band_eV": 0.17, "hole_mass_mₑ": 3.7, "hole_masses_by_direction_mₑ": {"at 13° from b": 2.5, "at 5° from [1−11]": 4.2, "at 16° from the normal to the bc plane": 5.9}, "hole_density_of_states_mass_mₑ": 3.1, "effective_density_of_valence_states_at_300_K_per_cm3": 1.4e+20, "valence_top_at": "zone-boundary point k = (0, 0.5, −0.5)", "distance_to_the_next_valence_band_eV": 0.18}, "ground_state": {"method": "r²SCAN+rVV10", "program": "dft", "energy_above_hull_meV_per_atom": 235, "magnetic_order": "none"}, "notes_on_the_results": {"notes": ["The remaining notes are on the crystal's structure and ground state.", "Its volume ends 5% smaller than in the measured structure from which it began. The calculation leaves out thermal and zero-point expansion.", "In our tests on crystals of molecules, so narrow a gap in r²SCAN+rVV10 was typically 25 to 40% narrower than HSE06's, which may itself be too narrow."], "on_the_method": {"known_error": "We have no test on crystals of molecules or on bands as narrow as its electrons' and holes', whose masses depend strongly on the functional, and whose real carriers often hop as small polarons."}}, "run_times": {"this_property": ["r²SCAN+rVV10 single point with band energies, 4 runs (66 atoms, 18 k-points): from 24 s (bands at 52 k-points) to 90 s (bands at 299 k-points) on 16 vCPUs (Intel Xeon), summing to 4.1 min.", "BoltzTraP2, band interpolation and Boltzmann transport (66 atoms, 4 bands, 311 irreducible k-points): 4 s on 4 vCPUs (AMD EPYC).", "Together these used 66 vCPU-minutes."]}}